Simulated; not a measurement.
{"formula": "AgBiSe2", "space_group": "I4_1/amd", "property": "electric field gradients and quadrupole couplings", "method": {"name": "r²SCAN+rVV10", "program": "dft", "known_error": "In our tests on 74 crystals, 83 quadrupole couplings of various elements lay typically 10% from the measured ones, and within 25% four times in five, though small ones can be far off."}, "notes": ["The gradients are for atoms at rest. Vzz is the tensor's principal value of largest size. A coupling is the size of eQVzz/h, for the isotope's tabulated quadrupole moment Q (Stone, IAEA, INDC(NDS)-0833, 2021, and for Bi arXiv:2503.19488). The gradients are calculated with harder PAW data than usual, which can change the gradients at elements other than Bi by about a tenth.", "Spin–orbit coupling is left out, which can move the gradients at and beside Bi. In our tests it moved some heavy elements' by next to nothing, and Bi's in Bi₂Se₃ by over half.", "The remaining notes are on the crystal's structure and ground state.", "r²SCAN+rVV10 puts Cu's and Ag's filled d levels too high, so such a compound's gap is typically 0.6 to 1.1 eV too narrow, and can close."], "values": {"sites": {"Ag": {"Vzz_1e21_V_per_m2": 2.57, "asymmetry": 0.0}, "Bi": {"Vzz_1e21_V_per_m2": -6.13, "asymmetry": 0.0, "Vzz_axis": "along c (towards a neighbouring Se)", "isotope": "209Bi", "quadrupole_coupling_size_MHz": 62.6, "highest_NQR_line_MHz": 10.4}, "Se": {"Vzz_1e21_V_per_m2": 13.6, "asymmetry": 0.78}}}, "structure": {"origin_choice": 2, "cell": {"a": 5.792, "c": 11.713}, "sites": [["Ag", "4a", 0, 0.75, 0.125], ["Bi", "4b", 0, 0.25, 0.375], ["Se", "8e", 0, 0.25, 0.124]], "relaxed_in": "r²SCAN+rVV10", "starting_structure": "a calculated one from the Materials Project"}, "ground_state": {"method": "r²SCAN+rVV10", "program": "dft", "energy_above_hull_meV_per_atom": 46, "magnetic_order": "none"}, "notes_on_the_results": {"notes": ["By Löwdin's projections, Bi's p orbital along the axis of Vzz holds 0.80 electrons, and the two across it 0.77 each on average. These counts move charge from anions to cations, so they compare only between sites with like neighbours, and to about 0.03 electron. In our tests an imbalance of under 0.2 electron followed the gradient poorly.", "The remaining notes are on the crystal's structure and ground state.", "The crystal lies 46 meV per atom above another structure of this formula, one from the Materials Project in space group R-3m.", "Spin–orbit coupling takes the ground state's density of states at the Fermi level from 0.00 to 0.04 per eV per atom."]}, "run_times": {"this_property": ["r²SCAN+rVV10 single point with electric field gradients (8 atoms, 200 k-points, 800 eV cutoff): 49 s on 4 vCPUs (Intel Xeon).", "r²SCAN+rVV10 single point (8 atoms, 200 k-points): 25 s on 4 vCPUs (Intel Xeon).", "Together these used 4.9 vCPU-minutes."]}}